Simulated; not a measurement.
{"formula": "Ti6Fe5Ru", "space_group": "Immm", "property": "relaxed structure and formation energy", "method": {"name": "r²SCAN", "program": "dft", "known_error": "On alloys and other crystals with few anions or none in our tests, it missed measured formation enthalpies by 0.05 eV per atom and volumes by 1.5% on average. Its competing phases and elements may have used any of our builds. Put on one zero, their energies agreed within 0.13 meV per atom in nine of ten, but about one magnetic run in fifty ended in another state."}, "notes": ["A learned potential took the relaxation's first steps, and DFT finished it. No distortion of lower symmetry was looked for, except any that an order of spins or orbitals brings, so the crystal may be unstable against one.", "The hull is built from a list of measured and predicted phases of these elements, in the same method. Most of those were relaxed by a learned potential and then loosely by DFT, which in a few left the potential's cell as it was.", "In our tests the cohesive energies of 22 transition metals missed by 0.4 eV per atom on average, and a compound carries its elements' errors in proportion.", "The states at the Fermi level are averaged over about 0.1 eV.", "A label such as Ti1 counts that element's sites, in the structure's order.", "The formation energy is relative to ω-Ti (lower in r²SCAN than its usual form), ferromagnetic bcc Fe and hcp Ru.", "Our list of phases has no other structure of this formula, so none was compared.", "r²SCAN puts the magnetic metals Cr, Fe and Co too low in energy beside many of their compounds, so one that has been made can seem unstable, most of all where that element is among its competing phases. In our tests, the formation energies of CoSb, Co₂P, Zr₂Co, HfCo₂, FeGe, FeSi and Cr₃Si lay about 0.1 to 0.2 eV per atom above measured ones, but those of Pt's alloys with Cr or Fe (CrPt₃, FePt, FePt₃ and Fe₃Pt) lay about as far below."], "values": {"formation_energy_eV_per_atom": -0.319, "energy_above_hull_meV_per_atom": 11, "cohesive_energy_eV_per_atom": 5.13, "band_gap_eV": 0.0, "states_at_fermi_level_per_eV_per_atom": 0.19, "unenhanced_sommerfeld_coefficient_mJ_per_K2_per_mol_of_atoms": 0.44, "density_g_per_cm3": 7.11, "volume_Å3_per_atom": 13.0, "magnetic_order": "none", "dimensions_of_bonding": 3, "is_polar": false, "nearest_neighbours_Å": {"Ti–Fe": 2.52, "Ti–Ru": 2.58}, "neighbours": {"Ti1": "6 Fe (4 at 2.55 and 2 at 2.60 Å), 2 Ru at 2.58 Å and 6 Ti (1 at 2.90, 4 at 2.98 and 1 at 3.02 Å)", "Ti2": "7 Fe at 2.52 to 2.58 Å, 1 Ru at 2.60 Å and 6 Ti at 2.92 to 2.99 Å", "Fe1": "8 Ti (4 at 2.55 and 4 at 2.58 Å), 4 Fe at 2.96 Å and 2 Ru at 2.96 Å", "Fe2": "8 Ti (4 at 2.55 and 4 at 2.56 Å) and 6 Fe (2 at 2.95 and 4 at 2.96 Å)", "Fe3": "8 Ti (2 at 2.52, 4 at 2.57 and 2 at 2.60 Å), 4 Fe (2 at 2.95 and 2 at 2.96 Å) and 2 Ru at 2.97 Å", "Ru": "8 Ti (4 at 2.58 and 4 at 2.60 Å) and 6 Fe (2 at 2.96 and 4 at 2.97 Å)"}, "lowest_mixture_of_other_formulas": [{"formula": "TiFe", "space_group": "Pm-3m", "share_of_atoms": 0.833, "formation_energy_eV_per_atom": -0.228, "structure_is_from": "the Materials Project"}, {"formula": "TiRu", "space_group": "Pm-3m", "share_of_atoms": 0.167, "formation_energy_eV_per_atom": -0.839, "structure_is_from": "the Materials Project"}], "energy_above_that_mixture_meV_per_atom": 11}, "structure": {"cell": {"a": 4.19, "b": 5.926, "c": 12.565}, "sites": [["Ti", "4g", 0, 0.2448, 0], ["Ti", "8l", 0, 0.2525, 0.3312], ["Fe", "2b", 0, 0.5, 0.5], ["Fe", "4i", 0, 0, 0.1666], ["Fe", "4j", 0.5, 0, 0.3321], ["Ru", "2c", 0.5, 0.5, 0]], "relaxed_in": "r²SCAN", "before_relaxation": {"source": "a calculated one from the Alexandria database", "space_group": "Immm", "cell": {"a": 4.219, "b": 5.945, "c": 12.627}, "sites": [["Ti", "4g", 0, 0.2445, 0], ["Ti", "8l", 0, 0.2527, 0.3311], ["Fe", "2b", 0, 0.5, 0.5], ["Fe", "4i", 0, 0, 0.1666], ["Fe", "4j", 0.5, 0, 0.3322], ["Ru", "2c", 0.5, 0.5, 0]]}}, "notes_on_the_results": {"notes": ["The relaxed crystal is itself among the listed phases, one from Alexandria.", "No lower state came from starting with parallel or opposed spins.", "It has no gap, as the valence and conduction bands overlap, by at least 0.46 eV."]}, "run_times": {"relaxation_and_ground_state": ["The learned potential PET-OMat, first guess at the structure, which DFT may not use (12 atoms): 9 s on 4 vCPUs (AMD EPYC).", "r²SCAN single point, 3 runs (12 atoms): from 15 s (320 k-points, light settings) to 27 s (560 k-points) on 4 vCPUs (AMD EPYC), summing to 65 s.", "r²SCAN single point, 14 runs (spin-polarised, light settings): from 12 s (12 atoms, 243 k-points) to 44 s (24 atoms, 160 k-points) on 16 vCPUs (AMD EPYC), summing to 5.2 min.", "r²SCAN relaxation, 3 runs (12 atoms): from 8 s (243 k-points, 5 steps) to 38 s (192 k-points, spin-polarised, 11 steps) on 16 vCPUs (AMD EPYC), summing to 75 s.", "r²SCAN single point (12 atoms, 243 k-points, spin-polarised, light settings): 19 s on 16 vCPUs (AMD EPYC).", "r²SCAN single point with band energies, 2 runs (12 atoms, 320 k-points): 16 s (bands at 235 k-points) and 23 s (bands at 714 k-points) on 16 vCPUs (AMD EPYC).", "r²SCAN single point with band energies, 2 runs (12 atoms, 320 k-points): 19 s (bands at 42 k-points) and 25 s (bands at 26 k-points) on 4 vCPUs (AMD EPYC).", "Together these used 2.1 vCPU-hours."]}}